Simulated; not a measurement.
{"formula": "Sm(SeO3)Cl", "space_group": "Pnma", "property": "point defect", "of": {"defect": "interstitial Cl"}, "method": {"name": "r²SCAN supercell at one k-point, searched from several starting structures in PBEsol, relaxed in VASP, given its energies by single points in our DFT code, corrected for its size, and set against HSE06's band edges", "program": "VASP 6.6.1 for the supercells' structures, with our DFT code for their energies, our DFT code for the band edges and the permittivity, and pydefect 0.10.1 for the correction", "known_error": "This sort of defect wasn't checked systematically, but donors' levels deeper than 0.1 eV were 0.4 eV from measured ones on average, and anion vacancies' 0.6 eV; formation energies were 0.5 eV off for Schottky and Frenkel pairs, nearly all in halides, and a like calculation of neutral oxygen vacancies was 0.8 eV off. All those tests but the oxygen vacancies' had VASP's energies for the supercells, and not our DFT code's. The cells weren't relaxed again in our DFT code, which would usually change the energies only slightly. A capture's relaxation and emission peak are more sensitive to that."}, "notes": ["Charges from +3 to −1 were calculated, in a supercell of 48 atoms whose images lie 10.2 Å apart. There, at one mean-value k-point, away from Γ, VASP relaxed 22 defect structures with PBEsol, and then, with r²SCAN, the best at each charge that the defect held. A relaxation stops, often at its first step in the second functional, once it is predicted to gain under 4 meV more in the first or 8 meV in the second, and that gain is counted. One that runs out of steps may have up to 50 meV left. The size correction (after Kumagai and Oba) uses a static permittivity of 7.7 to 9.0 by axis.", "Aligned by the mean electrostatic potential, HSE06's valence-band top lies 0.59 eV below r²SCAN's, and its conduction-band bottom 0.44 eV above r²SCAN's, whose gap is 5.01 eV with the supercell's settings. The 4f electrons of Sm are held in the core, so any band edge, level or trapping that they would bring is left out. Unless it is said below, a deep level stays put while those edges move, so its depth changes by that edge's shift.", "The remaining notes are on the crystal's structure and ground state.", "Sm is calculated as trivalent, with its 4f electrons held in the core, so their moment and levels are left out. Its PAW file is pslibrary's, regenerated with an added f projector that was set by agreement with VASP.", "Sm's empty 4f level may really lie below the conduction band, and narrow the gap.", "The gap in r²SCAN is usually too narrow, unless a real 4f level lies inside it."], "structure": {"cell": {"a": 7.38, "b": 7.104, "c": 8.974}, "sites": [["Sm", "4c", 0.1087, 0.25, 0.0382], ["Se", "4c", 0.213, 0.25, 0.6308], ["Cl", "4c", 0.4438, 0.25, 0.1823], ["O", "4c", 0.2519, 0.25, 0.8145], ["O", "8d", 0.143, 0.5754, 0.0688]], "relaxed_in": "r²SCAN", "starting_structure": "a calculated one from the Materials Project"}, "values": {"host_band_gap_eV": 6.04, "stable_charges": [1, -1], "further_charges_may_be_stable": true, "transition_levels": [{"charges": "+1/-1", "above_valence_band_eV": 1.63, "below_conduction_band_eV": 4.42}], "formation_energy_with_fermi_level_at_valence_band_top_eV": {"+3": null, "+2": 1.08, "+1": 0.68, "0": 2.34, "-1": 3.94}, "formation_energy_with_fermi_level_in_mid_gap_eV": 0.92, "growth_for_these_energies": {"chemical_potentials_from_elements_at_0_K_eV": {"Cl": -1.19}, "in_equilibrium_with": ["elemental Se", "solid Sm₃O₂(SeO₃)₂Cl from OQMD", "solid Sm₂O(SeO₃)₂ from OQMD"]}, "capture_of_a_carrier": {"charge_before": 0, "captures": "electron", "zero_phonon_line_eV": 4.44, "relaxation_energy_eV": 1.75, "mean_phonon_energy_meV": null, "huang_rhys_factor": null, "classical_barrier_to_nonradiative_capture_eV": null, "emission_peak_if_radiative_eV": 2.7, "emission_width_at_300_K_eV": 0.76}}, "ground_state": {"method": "r²SCAN", "program": "our DFT code", "energy_above_hull_meV_per_atom": 0, "magnetic_order_without_4f_moments": "none"}, "notes_on_the_results": {"notes": ["The formation energies and levels are from single points in our DFT code with r²SCAN, at the same k-point, on the structures that VASP relaxed: the perfect cell's and the defect's at charges of +3, +2, +1, 0 and −1. The elements' energies are our DFT code's too, as the chemical potentials are. The structures, the spins, the orbitals that decide which states count and the relaxation that follows a capture are VASP's. So are r²SCAN's own gap and band edges above, and the energy by which the perfect crystal traps a carrier, which therefore compares only roughly with the energies here. Our DFT code holds the 4f electrons of Sm in the core too, with an f projector that was set by agreement with VASP.", "The level (+1/−1) takes more than one electron at once, but there the charge 0 lies 0.03 eV higher, so near that a negative U isn't shown.", "At a charge of −1, it has 5 O at 2.85 to 3.22 Å, 3 Sm at 2.89 to 3.12 Å, 2 Se at 2.96 to 3.45 Å and 2 Cl at 3.12 to 3.20 Å, and 2 Cl atoms have moved 0.8 to 0.9 Å away from it. At a charge of +1, it has 1 O at 1.85 Å and 1 Cl at 2.41 Å.", "At a charge of +3 it or the atoms near it can rearrange, but the best such structure that was found didn't come out stable: it has 1 O at 1.93 Å and 1 Cl at 2.36 Å, and one O atom has moved 2.0 Å off its site.", "By these energies the crystal can't form from Cl₂ and O₂ at 1000 K and 1 bar (−1.20 eV for Cl and −1.10 eV for O), so the growth that needs the least of those gases is taken, whether or not it is the best. The competing phases have Sm only as trivalent, so a real phase with another valence could raise the defect's least cost. From its element at 0 K, whatever else that would form, it costs 1.19 eV less.", "At a charge of 0 the defect can capture an electron from the conduction-band bottom, which frees 4.44 eV. The atoms then move, and give 1.75 eV to phonons, so the emission peaks at 2.70 eV. Of that relaxation, 0.44 eV is the correction for the cell's size, mostly for the ions' polarisation beyond it. The motion and its forces are only those within the cell. By the forces that set off that motion, the phonons' mean energy is 34 meV, and so the Huang–Rhys factor is 52. That makes the band 0.57 eV wide at half its height in the cold, and 0.76 eV at 300 K. The two states' parabolas cross 1.0 eV up, which is the classical barrier to capture without light. Any error in HSE06's gap passes into these energies. This capture is at the level (0/−1), 1.60 eV above the valence-band top and 4.44 eV below the conduction-band bottom. That isn't among the levels above, since the state at a charge of 0 misses being stable by 0.03 eV where it comes nearest. In that state, with one unpaired electron and 83% of the atoms' spin on two Cl, it has 1 Cl at 2.56 Å, 2 O at 2.61 to 2.98 Å, 1 Sm at 2.96 Å and 1 Se at 2.99 Å, and one Cl atom has moved 0.9 Å away from it. The atoms' path between the two charges isn't known, so the phonons' energy, the Huang–Rhys factor and the barrier can't be trusted. The electron is taken from its band's edge, though by this method it first traps itself in this crystal, by 1.70 eV, which would lower the zero-phonon line by as much. In our tests in GaN, this method's emission peaks were 0.15 to 0.9 eV too low.", "Where this defect's charge is +3, an atom has left its site, or a carrier lies some way off, so the defect has no clear centre. The size correction's point charge is then put at whichever of several places, among the defect's parts, makes the correction largest. One point charge describes so extended a defect only roughly, so that energy and its levels are less sure.", "With the Fermi level less than 2.10 eV below the conduction-band bottom its energy is below zero, so it would form until it had pushed the Fermi level back.", "At a charge of +2, where it isn't stable, the last carriers may be the band's own, which only so small a cell holds near the defect. The size correction reaches 2.6 eV, so the energy at a charge of +3 is less sure. Each charge's spin was chosen at a k-point that splits degenerate levels, and in PBEsol unless another came close there, so a higher one may be the true one. Only its likeliest places were calculated, so a lower one may have been missed. Only the nearest neighbours are listed, so longer bonds may be left out. HSE06 often makes so wide a gap too narrow, by a few tenths of an eV or, in the widest, by over 2 eV, so levels may lie further from one edge or both than is given, and one just inside the true gap may be missed. The edges' error also passes into the formation energies of charged states, and of those with a shallow or localised carrier.", "At one or more charges, the potentials at the distant atoms, on which the correction for the supercell's size is aligned, disagree among themselves. So that correction is unusually uncertain there, and the values that it's likeliest to spoil aren't given."]}, "run_times": {"this_property": ["Our DFT code, r²SCAN single point (24 atoms, 24 k-points): 25 s on 4 vCPUs (Intel Xeon).", "Our DFT code, HSE06 single point with band energies (24 atoms, 3×3×3 k-mesh, bands at 3 k-points): 4.9 min on 16 vCPUs (Intel Xeon).", "Our DFT code, r²SCAN single point with band energies (24 atoms, 54 k-points, bands at 4 k-points): 47 s on 4 vCPUs (Intel Xeon).", "Our DFT code, r²SCAN DFPT Γ-point phonons, permittivity and Born charges with their ground state (24 atoms, 24 k-points, 32-point k-mesh for the field's response in a reduced basis): 9.6 min on 16 vCPUs (AMD EPYC).", "pydefect, finite-size charge corrections, 26 runs: 2 to 3 s each on 4 vCPUs (AMD EPYC), summing to 59 s.", "Our DFT code, r²SCAN single point, 6 runs (1 k-point): from 6 s (48 atoms) to 12 s (49 atoms, spin-polarised, charged cell) on 16 vCPUs (Intel Xeon), summing to 49 s.", "Its runs, timed or not, include those on the perfect crystal, and any on an element, but not those behind its hull of competing phases."]}}